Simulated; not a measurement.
{"formula": "ZnBeSi2N4", "space_group": "I-4", "property": "Seebeck coefficient against doping and temperature", "of": {"carriers": "holes"}, "method": {"name": "Boltzmann equation at a constant relaxation time, on r²SCAN's bands with spin–orbit coupling", "program": "The DFT code and BoltzTraP2 26.3.1", "known_error": "In our only tests with gaps over 1 eV in r²SCAN, on three oxides and TiCoSb, whose gaps reach 2.2 eV, it fell short of all 14 measured coefficients, typically by a third."}, "notes": ["BoltzTraP2 interpolated the bands from 392 k-points that symmetry leaves distinct, and misses further points near the edges by about 1 meV.", "Each mass is that of one parabolic band with as many holes and the same conductivity or Seebeck coefficient.", "The values without an axis are for grains of all orientations side by side.", "While one sign of carrier conducts, the coefficient depends on how the relaxation time changes with energy, and not on its length. The second set of values has scattering in proportion to the density of states, which in doped crystals missed measurements by more, nearly always falling short, and sometimes had the wrong sign.", "Doping only moves the Fermi level in the static crystal's bands, which is crude at 10²¹ per cm³. Phonon drag and polarons are left out, and whether the crystal can be so doped or so heated isn't calculated.", "The remaining notes are on the crystal's structure and ground state.", "The gap in r²SCAN is typically 20 to 30% too narrow, by our tests."], "caution": "Some of these results are doubtful; see the notes after them.", "structure": {"cell": {"a": 4.24, "c": 8.256}, "sites": [["Zn", "2a", 0, 0, 0], ["Be", "2c", 0, 0.5, 0.25], ["Si", "2b", 0, 0, 0.5], ["Si", "2d", 0, 0.5, 0.75], ["N", "8g", 0.219, 0.2311, 0.6336]], "relaxed_in": "r²SCAN", "starting_structure": "a calculated one from the Open Quantum Materials Database"}, "values": {"net_doping_per_cm3": [1e+18, 1e+19, 1e+20, 1e+21], "seebeck_coefficient_microvolt_per_K": {"300 K": [697, 499, 305, 150], "600 K": [830, 632, 435, 250], "900 K": [889, 691, 493, 299]}, "seebeck_coefficient_with_scattering_by_density_of_states_microvolt_per_K": {"300 K": [623, 425, 230, 64], "600 K": [737, 538, 342, 161], "900 K": [819, 621, 424, 237]}, "seebeck_coefficient_by_axis_microvolt_per_K": {"a": {"300 K": [694, 496, 302, 145], "600 K": [822, 624, 427, 241], "900 K": [881, 683, 485, 291]}, "c": {"300 K": [802, 605, 414, 260], "600 K": [934, 736, 538, 339], "900 K": [954, 756, 558, 357]}}, "conductivity_over_relaxation_time_1e18_per_ohm_m_s": {"300 K": [0.013, 0.13, 1.2, 10], "600 K": [0.0094, 0.094, 0.93, 8.8], "900 K": [0.0079, 0.079, 0.79, 7.7]}, "conductivity_over_relaxation_time_by_axis_1e18_per_ohm_m_s": {"a": {"300 K": [0.019, 0.19, 1.8, 15], "600 K": [0.013, 0.13, 1.3, 12], "900 K": [0.011, 0.11, 1.1, 10]}, "c": {"300 K": [0.0011, 0.011, 0.11, 1.4], "600 K": [0.0021, 0.021, 0.22, 2.3], "900 K": [0.0027, 0.027, 0.27, 2.8]}}, "fermi_level_below_the_valence_band_top_eV": {"300 K": [-0.15, -0.09, -0.03, 0.05], "600 K": [-0.37, -0.25, -0.13, 0.0], "900 K": [-0.61, -0.43, -0.25, -0.07]}, "conductivity_mass_in_electron_masses": {"300 K": [2.2, 2.2, 2.3, 2.7], "600 K": [3.0, 3.0, 3.0, 3.2], "900 K": [3.5, 3.5, 3.6, 3.7]}, "seebeck_mass_in_electron_masses": {"300 K": [4.8, 4.8, 4.9, 6.1], "600 K": [6.8, 6.8, 6.8, 7.3], "900 K": [7.1, 7.2, 7.2, 7.2]}, "highest_power_factor_over_relaxation_time_1e10_W_per_m_K2_s": {"300 K": 23, "600 K": 55, "900 K": 69}, "doping_at_that_power_factor_per_cm3": {"300 K": 1e+21, "600 K": 1e+21, "900 K": 1e+21}, "seebeck_coefficient_at_that_power_factor_microvolt_per_K": {"300 K": 150, "600 K": 250, "900 K": 299}, "gap_of_these_bands_eV": 4.04}, "ground_state": {"method": "r²SCAN", "program": "dft", "energy_above_hull_meV_per_atom": 51, "magnetic_order": "none"}, "notes_on_the_results": {"notes": ["The bands have a gap of 4.04 eV, against a gap of 4.04 eV without spin–orbit coupling.", "Within 0.3 eV of their top, the valence bands have maxima at the zone-boundary point k = (0.5, 0.5, 0) (one valley), at a point near k = (0.01, 0.34, 1) (4 valleys, 0.12 eV lower), at Γ (one valley, 0.20 eV lower), at the zone-boundary point k = (0.5, 0.5, 0) (2 valleys, 0.20 eV lower) and further off at other points. Here k is in the reciprocal axes of the conventional cell. Valleys with a barrier of under 15 meV between them count as one.", "The highest power factor is sought among the dopings of 10¹⁷ to 10²¹ per cm³ that give the coefficient the carriers' own sign, and leave the Fermi level within 0.5 eV of the gap. At 300, 600 and 900 K it is still rising at one of those limits."]}, "run_times": {"this_property": ["r²SCAN+SOC single point with band energies, 3 runs (8 atoms, 128 k-points): from 7 s (bands at 38 k-points) to 22 s (bands at 302 k-points) on 16 vCPUs (AMD EPYC), summing to 40 s.", "BoltzTraP2, band interpolation and Boltzmann transport (8 atoms, 10 bands, 392 irreducible k-points): 13 s on 4 vCPUs (AMD EPYC).", "BoltzTraP2, band interpolation and search for valleys (8 atoms, 10 bands, 392 irreducible k-points): 8 s on 4 vCPUs (AMD EPYC).", "Together these used 12 vCPU-minutes."]}}